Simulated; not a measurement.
{"formula": "ZrHTeBr", "space_group": "R3m", "property": "effective masses", "method": {"name": "r²SCAN+rVV10 without spin–orbit coupling or phonons, as the bare bands' conductivity masses, averaged over each edge's carriers at 300 K", "program": "The DFT code and BoltzTraP2 26.3.1", "known_error": "In our tests against HSE06 with spin–orbit coupling, r²SCAN's mean masses were 8% off for the electrons of 12 semiconductors and 13% off for the holes of nine, which were mostly too light."}, "notes": ["A carrier's mass is the harmonic mean over directions.", "The distance to the next band is the least at one k-point, among the states within 0.1 eV of the edge.", "Spin–orbit coupling on its heavy atoms can change the masses markedly.", "Coordinates of k are in the reciprocal axes of the conventional cell.", "The remaining notes are on the crystal's structure and ground state.", "The gap in r²SCAN+rVV10 is typically 20 to 30% too narrow, by our tests.", "With spin–orbit coupling a gap in r²SCAN+rVV10 is usually too narrow, so it needn't be nearer the real one than the gap without."], "structure": {"cell": {"a": 3.676, "c": 21.736}, "sites": [["Zr", "3a", 0, 0, 0], ["H", "3a", 0, 0, 0.3329], ["Te", "3a", 0, 0, 0.7572], ["Br", "3a", 0, 0, 0.5802]], "relaxed_in": "r²SCAN+rVV10", "starting_structure": "a calculated one from the Alexandria database"}, "values": {"electron_mass_mₑ": 0.82, "electron_masses_by_direction_mₑ": {"in the ab plane": 1.1, "along c": 0.55}, "electron_density_of_states_mass_mₑ": 3.2, "effective_density_of_conduction_states_at_300_K_per_cm3": 1.4e+20, "conduction_bottom_at": "near k = (0.15, 0.15, 0)", "distance_to_the_next_conduction_band_eV": 0.46, "hole_mass_mₑ": 0.76, "hole_masses_by_direction_mₑ": {"in the ab plane": 0.6, "along c": 1.6}, "hole_density_of_states_mass_mₑ": 2.9, "effective_density_of_valence_states_at_300_K_per_cm3": 1.3e+20, "valence_top_at": "near k = (0.05, 0.05, 1.5)", "distance_to_the_next_valence_band_eV": 0.17}, "ground_state": {"method": "r²SCAN+rVV10", "program": "dft", "energy_above_hull_meV_per_atom": 0, "magnetic_order": "none"}, "run_times": {"this_property": ["r²SCAN+rVV10 single point with band energies, 7 runs (4 atoms, 108 k-points): from 4 s (bands at 2 k-points) to 11 s (bands at 320 k-points) on 4 vCPUs (AMD EPYC), summing to 54 s.", "BoltzTraP2, band interpolation and Boltzmann transport (4 atoms, 4 bands, 664 irreducible k-points): 51 s on 4 vCPUs (AMD EPYC).", "Together these used 7.0 vCPU-minutes."]}}